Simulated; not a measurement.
{"material": "amorphous As₃₂Sb₁₆Se₅₂", "family": "chalcogenide glasses", "design": {"Ge": 0, "As": 32, "Sb": 16, "Si": 0, "Ga": 0, "chalcogens": {"Se": 100}}, "nominal_atomic_percent": {"As": 32, "Sb": 16, "Se": 52.0}, "method": "A learned potential (a NEP fitted to r²SCAN-D3) cooled 16 melts of about 400 atoms from 1400 K at 0.5 K/ps in LAMMPS. The melts were cooled under 0.1 GPa, which was then released. The densities and neighbours are the potential's, at 300 K, over the 16 that stayed amorphous. The mean coordination counts an atom's neighbours, which lie within 1.18 times the sum of the covalent radii. The neighbours are counted in the same way. The rest are means over small cells, which the potential quenched faster. r²SCAN-D3 in the DFT code relaxed the atoms without spin, in a cell whose volume the potential had set, and HSE06 was run on the result. A gap lies between a cell's highest filled and lowest empty levels at Γ. The gap without tail states leaves about four orbitals per hundred atoms out of each band. The formation energy is from the elements' crystals, with no correction. The quench is many orders of magnitude faster than any real melt's, and the glass has no hydrogen or pores, so a deposited film may be denser or lighter. This composition may crystallise or unmix when it is really melted. In tests r²SCAN-D3 lowered the potential's resting cells by 20 to 75 meV/atom, so the potential's structures are approximate. No glass with Sb and without Ge was compared with measurements. In such selenides this potential has given Sb four Se at 2.72 Å, where measured Ge–Ga–Sb–Se glasses have three at 2.58 Å, so this network may be its artefact.", "check_against_measurements": {"summary": "This method's density was compared with 44 bulk chalcogenide glasses. It was 5% low on average and 12% low at worst, and a change between any two was off by 4.4% (root mean square). Between like glasses of one series it did no better than keeping the volume of an atom constant. The error follows the composition, for a reason that is unchecked. Ge–As–Se glasses with at most 25% Ge and at least 60% Se were 6 to 10% too light and GeS₂ 12%, while selenides with 33 to 40% Ge were within 2%, glasses with Ga within about 3%, and tellurides 0 to 5% too light. The number density is the same quantity over the known mean mass, so it has the same errors. No deposited film was compared, and nor was any gap, formation energy or coordination number.", "properties": {"density": {"bar": "met", "least_change_taken_as_resolved": "13%"}, "number density": {"bar": "met", "least_change_taken_as_resolved": "13%"}}}, "density_g_per_cm3": {"mean": 4.604, "standard_error": 0.009}, "atoms_per_nm3": {"mean": 32.805, "standard_error": 0.064}, "mean_coordination": {"mean": 2.526, "standard_error": 0.003}, "formation_energy_ev_per_atom": {"mean": -0.062, "standard_error": 0.003}, "r2scan_gap_ev": {"mean": 0.929, "standard_error": 0.107}, "r2scan_gap_without_tail_states_ev": {"mean": 1.538, "standard_error": 0.021}, "hse06_gap_ev": {"mean": 1.28, "standard_error": 0.132}, "hse06_gap_without_tail_states_ev": {"mean": 1.964, "standard_error": 0.021}, "each_glass_density_g_per_cm3": [4.57, 4.526, 4.621, 4.554, 4.615, 4.642, 4.613, 4.57, 4.613, 4.612, 4.659, 4.597, 4.624, 4.651, 4.584, 4.615], "neighbours": {"As": {"As": {"number": 1.08, "distance_angstrom": 2.515}, "Sb": {"number": 0.088, "distance_angstrom": 2.743}, "Se": {"number": 1.842, "distance_angstrom": 2.428}}, "Sb": {"As": {"number": 0.176, "distance_angstrom": 2.743}, "Sb": {"number": 0.008, "distance_angstrom": 3.065}, "Se": {"number": 2.947, "distance_angstrom": 2.649}}, "Se": {"As": {"number": 1.133, "distance_angstrom": 2.428}, "Sb": {"number": 0.907, "distance_angstrom": 2.649}, "Se": {"number": 0.002, "distance_angstrom": 2.353}}}, "small_cells": {"asked": 6, "relaxed": 6, "with_hse06": 6, "whose_relaxation_ended_early": 0, "with_crystalline_order": 0}, "run_times": ["a learned potential's quench at 0.5 K/ps in LAMMPS, 4 melts to a run, 4 runs (400 atoms): 4,442 to 5,007 s each on 4 vCPUs (Intel Xeon).", "a learned potential's quench of 6 small cells in LAMMPS (79 atoms): 240 s on 4 vCPUs (AMD EPYC).", "r²SCAN-D3 relaxation, 6 runs (79 to 83 atoms): 105 to 339 s each on 16 vCPUs (AMD EPYC, Intel Xeon).", "r²SCAN-D3 single point, 6 runs (79 to 83 atoms): 8 to 23 s each on 16 vCPUs (AMD EPYC, Intel Xeon).", "HSE06 single point, 6 runs (79 to 83 atoms): 28 to 52 s each on 16 vCPUs (AMD EPYC)."]}